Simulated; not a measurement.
{"series": "A film of polar (Pca2₁) HfO₂ (111), at the polar bulk's lattice, between Ru(0001) electrodes", "what_changes": "the film's thickness", "about": "These values are gathered from the members' own records, and the series may have further members that aren't given here. A pair of members is compared in the methods that have both. The methods disagree on it if two put it in opposite orders, each by more than any stated margin, and it's otherwise too close to tell if one is within that margin. Signs are counted likewise. A percentage is null where the mean size is within the margin. Agreement between methods doesn't show that they're right.", "quantities": [{"quantity": "the upward polarisation in the film's middle, as a share of the bulk's at the same strain, after relaxing from the upward state", "methods_and_checks": ["Each is a shorted, periodic stack at 0 K, relaxed in r²SCAN+rVV10 in VASP from one domain, with interfaces that the learned potential PET-MAD proposed. The other methods are single points on that structure. The electrodes are strained onto the film, by amounts and in cells that can differ between members. An alloy is one ordered arrangement. A stack with an electrode of pure Fe, Co or Ni has collinear spin, and any other has no spin, even if it's magnetic. The barriers' changes on switching also miss our mark. Eight are a mean of 0.7 eV (130%) from measured ones, which is worse than guessing no change. SrRuO₃'s screening length on BaTiO₃ is 2.1 and 3.4 times two measured ones. An electrode twice as thick moved two stacks' changes by 0.05 eV (14 and 10%). Faces of nearly the same energy can have very different barriers, and the search can miss a lower one. Between HfO₂, Hf₀.₅Zr₀.₅O₂ and ZrO₂ on one electrode, beyond the usual shift between those films, 30% of the barriers differed by over 0.25 eV (14% of their mean), and the worst by 2.5 eV, which can reverse the change on switching. So such a difference may come from the face that was found, and not from the film or electrode."], "members": [{"member": "4 cation planes", "note": "It has doubts on its thinness.", "r²SCAN+rVV10": 1.12}, {"member": "6 cation planes", "r²SCAN+rVV10": 1.08}, {"member": "8 cation planes", "r²SCAN+rVV10": 1.06}, {"member": "10 cation planes", "r²SCAN+rVV10": 1.05}]}, {"quantity": "the electron barrier at the top electrode, with the polarisation pointing towards it, with HSE06's band edges, in eV", "methods_and_checks": ["Each is a shorted, periodic stack at 0 K, relaxed in r²SCAN+rVV10 in VASP from one domain, with interfaces that the learned potential PET-MAD proposed. The other methods are single points on that structure. The electrodes are strained onto the film, by amounts and in cells that can differ between members. An alloy is one ordered arrangement. A stack with an electrode of pure Fe, Co or Ni has collinear spin, and any other has no spin, even if it's magnetic. A barrier is the distance from the Fermi level to the film's band edge, extrapolated to its outermost cations along the straight line of the electrostatic potential at its middle's atoms, whose slope is the field. In a polar (001) fluorite that line is fitted with a tail from each face, which falls to 31% a plane, so its field is the one that the middle would have without the faces' distortions. The values with HSE06's edges are r²SCAN+rVV10's, moved by HSE06's shift of the edge in the film's bulk, so for one bulk their changes are r²SCAN+rVV10's own. These ideal interfaces miss our marks against measured ones, which are rough, oxidised and full of defects. Our 52 barriers with HSE06's edges are a mean of 0.6 eV (28%) off, counting three that we couldn't calculate as wholly wrong, and their changes between electrodes 0.47 eV (94%), with 71% of signs right. In GaN the Fermi level always came out too near the valence band, by up to 1.2 eV. In our own tests, HSE06 in the whole stack differed from its edges alone by a mean of 0.15 eV, and by up to 0.7 (25%). An electrode twice as thick moved two stacks' barriers by up to 0.07 eV (3%), and Quantum ESPRESSO matched VASP's PBEsol barriers to a mean of 0.01 eV (under 1%). Faces of nearly the same energy can have very different barriers, and the search can miss a lower one. Between HfO₂, Hf₀.₅Zr₀.₅O₂ and ZrO₂ on one electrode, beyond the usual shift between those films, 30% of the barriers differed by over 0.25 eV (14% of their mean), and the worst by 2.5 eV, which can reverse the change on switching. So such a difference may come from the face that was found, and not from the film or electrode."], "members": [{"member": "6 cation planes", "HSE06's edges on r²SCAN+rVV10's line-up": 2.75}, {"member": "8 cation planes", "HSE06's edges on r²SCAN+rVV10's line-up": 2.76}, {"member": "10 cation planes", "HSE06's edges on r²SCAN+rVV10's line-up": 2.79}]}, {"quantity": "the electron barrier at the top electrode, with the polarisation pointing towards it, in eV", "methods_and_checks": ["Each is a shorted, periodic stack at 0 K, relaxed in r²SCAN+rVV10 in VASP from one domain, with interfaces that the learned potential PET-MAD proposed. The other methods are single points on that structure. The electrodes are strained onto the film, by amounts and in cells that can differ between members. An alloy is one ordered arrangement. A stack with an electrode of pure Fe, Co or Ni has collinear spin, and any other has no spin, even if it's magnetic. A barrier is the distance from the Fermi level to the film's band edge, extrapolated to its outermost cations along the straight line of the electrostatic potential at its middle's atoms, whose slope is the field. In a polar (001) fluorite that line is fitted with a tail from each face, which falls to 31% a plane, so its field is the one that the middle would have without the faces' distortions. These ideal interfaces miss our marks against measured ones, which are rough, oxidised and full of defects. Our 52 barriers with HSE06's edges are a mean of 0.6 eV (28%) off, counting three that we couldn't calculate as wholly wrong, and their changes between electrodes 0.47 eV (94%), with 71% of signs right. In GaN the Fermi level always came out too near the valence band, by up to 1.2 eV. In our own tests, HSE06 in the whole stack differed from its edges alone by a mean of 0.15 eV, and by up to 0.7 (25%). An electrode twice as thick moved two stacks' barriers by up to 0.07 eV (3%), and Quantum ESPRESSO matched VASP's PBEsol barriers to a mean of 0.01 eV (under 1%). Faces of nearly the same energy can have very different barriers, and the search can miss a lower one. Between HfO₂, Hf₀.₅Zr₀.₅O₂ and ZrO₂ on one electrode, beyond the usual shift between those films, 30% of the barriers differed by over 0.25 eV (14% of their mean), and the worst by 2.5 eV, which can reverse the change on switching. So such a difference may come from the face that was found, and not from the film or electrode."], "members": [{"member": "6 cation planes", "r²SCAN+rVV10": 2.32, "PBEsol": 2.0, "LDA": 1.93, "RPBE": 2.14, "TASK": 2.84}, {"member": "8 cation planes", "r²SCAN+rVV10": 2.34, "PBEsol": 2.04, "LDA": 1.95, "RPBE": 2.17, "TASK": 2.86}, {"member": "10 cation planes", "r²SCAN+rVV10": 2.36, "PBEsol": 2.05, "LDA": 1.96, "RPBE": 2.18}], "agreement": {"margin": 0.05, "all methods": {"on_each_member's_sign": {"agree": 3, "disagree": 0}, "on_each_pair's_order": {"agree": 0, "disagree": 0, "too_close_to_tell": 3}}, "PBEsol against r²SCAN+rVV10": {"on_each_member's_sign": {"agree": 3, "disagree": 0}, "on_each_pair's_order": {"agree": 0, "disagree": 0, "too_close_to_tell": 3}, "mean_difference": -0.31, "mean_absolute_difference_as_percent_of_the_mean_size": 13.2, "mean_absolute_difference_in_changes_between_members_as_percent_of_their_mean_size": null}, "LDA against r²SCAN+rVV10": {"on_each_member's_sign": {"agree": 3, "disagree": 0}, "on_each_pair's_order": {"agree": 0, "disagree": 0, "too_close_to_tell": 3}, "mean_difference": -0.393, "mean_absolute_difference_as_percent_of_the_mean_size": 16.8, "mean_absolute_difference_in_changes_between_members_as_percent_of_their_mean_size": null}, "RPBE against r²SCAN+rVV10": {"on_each_member's_sign": {"agree": 3, "disagree": 0}, "on_each_pair's_order": {"agree": 0, "disagree": 0, "too_close_to_tell": 3}, "mean_difference": -0.177, "mean_absolute_difference_as_percent_of_the_mean_size": 7.5, "mean_absolute_difference_in_changes_between_members_as_percent_of_their_mean_size": null}, "TASK against r²SCAN+rVV10": {"on_each_member's_sign": {"agree": 2, "disagree": 0}, "on_each_pair's_order": {"agree": 0, "disagree": 0, "too_close_to_tell": 1}, "mean_difference": 0.52, "mean_absolute_difference_as_percent_of_the_mean_size": 22.3, "mean_absolute_difference_in_changes_between_members_as_percent_of_their_mean_size": null}}}, {"quantity": "the electron barrier at the top electrode, with the polarisation pointing away from it, with HSE06's band edges, in eV", "methods_and_checks": ["Each is a shorted, periodic stack at 0 K, relaxed in r²SCAN+rVV10 in VASP from one domain, with interfaces that the learned potential PET-MAD proposed. The other methods are single points on that structure. The electrodes are strained onto the film, by amounts and in cells that can differ between members. An alloy is one ordered arrangement. A stack with an electrode of pure Fe, Co or Ni has collinear spin, and any other has no spin, even if it's magnetic. A barrier is the distance from the Fermi level to the film's band edge, extrapolated to its outermost cations along the straight line of the electrostatic potential at its middle's atoms, whose slope is the field. In a polar (001) fluorite that line is fitted with a tail from each face, which falls to 31% a plane, so its field is the one that the middle would have without the faces' distortions. The values with HSE06's edges are r²SCAN+rVV10's, moved by HSE06's shift of the edge in the film's bulk, so for one bulk their changes are r²SCAN+rVV10's own. These ideal interfaces miss our marks against measured ones, which are rough, oxidised and full of defects. Our 52 barriers with HSE06's edges are a mean of 0.6 eV (28%) off, counting three that we couldn't calculate as wholly wrong, and their changes between electrodes 0.47 eV (94%), with 71% of signs right. In GaN the Fermi level always came out too near the valence band, by up to 1.2 eV. In our own tests, HSE06 in the whole stack differed from its edges alone by a mean of 0.15 eV, and by up to 0.7 (25%). An electrode twice as thick moved two stacks' barriers by up to 0.07 eV (3%), and Quantum ESPRESSO matched VASP's PBEsol barriers to a mean of 0.01 eV (under 1%). Faces of nearly the same energy can have very different barriers, and the search can miss a lower one. Between HfO₂, Hf₀.₅Zr₀.₅O₂ and ZrO₂ on one electrode, beyond the usual shift between those films, 30% of the barriers differed by over 0.25 eV (14% of their mean), and the worst by 2.5 eV, which can reverse the change on switching. So such a difference may come from the face that was found, and not from the film or electrode."], "members": [{"member": "6 cation planes", "HSE06's edges on r²SCAN+rVV10's line-up": 2.54}, {"member": "8 cation planes", "HSE06's edges on r²SCAN+rVV10's line-up": 2.53}, {"member": "10 cation planes", "HSE06's edges on r²SCAN+rVV10's line-up": 2.48}]}, {"quantity": "the electron barrier at the top electrode, with the polarisation pointing away from it, in eV", "methods_and_checks": ["Each is a shorted, periodic stack at 0 K, relaxed in r²SCAN+rVV10 in VASP from one domain, with interfaces that the learned potential PET-MAD proposed. The other methods are single points on that structure. The electrodes are strained onto the film, by amounts and in cells that can differ between members. An alloy is one ordered arrangement. A stack with an electrode of pure Fe, Co or Ni has collinear spin, and any other has no spin, even if it's magnetic. A barrier is the distance from the Fermi level to the film's band edge, extrapolated to its outermost cations along the straight line of the electrostatic potential at its middle's atoms, whose slope is the field. In a polar (001) fluorite that line is fitted with a tail from each face, which falls to 31% a plane, so its field is the one that the middle would have without the faces' distortions. These ideal interfaces miss our marks against measured ones, which are rough, oxidised and full of defects. Our 52 barriers with HSE06's edges are a mean of 0.6 eV (28%) off, counting three that we couldn't calculate as wholly wrong, and their changes between electrodes 0.47 eV (94%), with 71% of signs right. In GaN the Fermi level always came out too near the valence band, by up to 1.2 eV. In our own tests, HSE06 in the whole stack differed from its edges alone by a mean of 0.15 eV, and by up to 0.7 (25%). An electrode twice as thick moved two stacks' barriers by up to 0.07 eV (3%), and Quantum ESPRESSO matched VASP's PBEsol barriers to a mean of 0.01 eV (under 1%). Faces of nearly the same energy can have very different barriers, and the search can miss a lower one. Between HfO₂, Hf₀.₅Zr₀.₅O₂ and ZrO₂ on one electrode, beyond the usual shift between those films, 30% of the barriers differed by over 0.25 eV (14% of their mean), and the worst by 2.5 eV, which can reverse the change on switching. So such a difference may come from the face that was found, and not from the film or electrode."], "members": [{"member": "6 cation planes", "r²SCAN+rVV10": 2.12, "PBEsol": 1.82, "LDA": 1.75, "RPBE": 1.96, "TASK": 2.61}, {"member": "8 cation planes", "r²SCAN+rVV10": 2.1, "PBEsol": 1.82, "LDA": 1.74, "RPBE": 1.95, "TASK": 2.59}, {"member": "10 cation planes", "r²SCAN+rVV10": 2.06, "PBEsol": 1.79, "LDA": 1.73, "RPBE": 1.93}], "agreement": {"margin": 0.05, "all methods": {"on_each_member's_sign": {"agree": 3, "disagree": 0}, "on_each_pair's_order": {"agree": 0, "disagree": 0, "too_close_to_tell": 3}}, "PBEsol against r²SCAN+rVV10": {"on_each_member's_sign": {"agree": 3, "disagree": 0}, "on_each_pair's_order": {"agree": 0, "disagree": 0, "too_close_to_tell": 3}, "mean_difference": -0.283, "mean_absolute_difference_as_percent_of_the_mean_size": 13.5, "mean_absolute_difference_in_changes_between_members_as_percent_of_their_mean_size": null}, "LDA against r²SCAN+rVV10": {"on_each_member's_sign": {"agree": 3, "disagree": 0}, "on_each_pair's_order": {"agree": 0, "disagree": 0, "too_close_to_tell": 3}, "mean_difference": -0.353, "mean_absolute_difference_as_percent_of_the_mean_size": 16.9, "mean_absolute_difference_in_changes_between_members_as_percent_of_their_mean_size": null}, "RPBE against r²SCAN+rVV10": {"on_each_member's_sign": {"agree": 3, "disagree": 0}, "on_each_pair's_order": {"agree": 0, "disagree": 0, "too_close_to_tell": 3}, "mean_difference": -0.147, "mean_absolute_difference_as_percent_of_the_mean_size": 7.0, "mean_absolute_difference_in_changes_between_members_as_percent_of_their_mean_size": null}, "TASK against r²SCAN+rVV10": {"on_each_member's_sign": {"agree": 2, "disagree": 0}, "on_each_pair's_order": {"agree": 0, "disagree": 0, "too_close_to_tell": 1}, "mean_difference": 0.49, "mean_absolute_difference_as_percent_of_the_mean_size": 23.2, "mean_absolute_difference_in_changes_between_members_as_percent_of_their_mean_size": null}}}, {"quantity": "the top electrode's electron barrier with the polarisation pointing away from it, less that with it pointing towards it, in eV", "methods_and_checks": ["Each is a shorted, periodic stack at 0 K, relaxed in r²SCAN+rVV10 in VASP from one domain, with interfaces that the learned potential PET-MAD proposed. The other methods are single points on that structure. The electrodes are strained onto the film, by amounts and in cells that can differ between members. An alloy is one ordered arrangement. A stack with an electrode of pure Fe, Co or Ni has collinear spin, and any other has no spin, even if it's magnetic. A barrier is the distance from the Fermi level to the film's band edge, extrapolated to its outermost cations along the straight line of the electrostatic potential at its middle's atoms, whose slope is the field. In a polar (001) fluorite that line is fitted with a tail from each face, which falls to 31% a plane, so its field is the one that the middle would have without the faces' distortions. A cubic electrode on a perovskite starts from one registry in both polarities, and otherwise each polarity has its own lowest interfaces. A change in their bonding can outweigh the imperfect screening, and reverse the sign. The barriers' changes on switching also miss our mark. Eight are a mean of 0.7 eV (130%) from measured ones, which is worse than guessing no change. SrRuO₃'s screening length on BaTiO₃ is 2.1 and 3.4 times two measured ones. An electrode twice as thick moved two stacks' changes by 0.05 eV (14 and 10%). Faces of nearly the same energy can have very different barriers, and the search can miss a lower one. Between HfO₂, Hf₀.₅Zr₀.₅O₂ and ZrO₂ on one electrode, beyond the usual shift between those films, 30% of the barriers differed by over 0.25 eV (14% of their mean), and the worst by 2.5 eV, which can reverse the change on switching. So such a difference may come from the face that was found, and not from the film or electrode."], "members": [{"member": "6 cation planes", "r²SCAN+rVV10": -0.21, "PBEsol": -0.18, "LDA": -0.18, "RPBE": -0.19, "TASK": -0.22}, {"member": "8 cation planes", "r²SCAN+rVV10": -0.24, "PBEsol": -0.22, "LDA": -0.21, "RPBE": -0.22, "TASK": -0.27}, {"member": "10 cation planes", "r²SCAN+rVV10": -0.3, "PBEsol": -0.26, "LDA": -0.24, "RPBE": -0.25}], "agreement": {"margin": 0.05, "all methods": {"on_each_member's_sign": {"agree": 3, "disagree": 0}, "on_each_pair's_order": {"agree": 1, "disagree": 0, "too_close_to_tell": 2}}, "PBEsol against r²SCAN+rVV10": {"on_each_member's_sign": {"agree": 3, "disagree": 0}, "on_each_pair's_order": {"agree": 1, "disagree": 0, "too_close_to_tell": 2}, "mean_difference": 0.03, "mean_absolute_difference_as_percent_of_the_mean_size": 12.0, "mean_absolute_difference_in_changes_between_members_as_percent_of_their_mean_size": 22.2}, "LDA against r²SCAN+rVV10": {"on_each_member's_sign": {"agree": 3, "disagree": 0}, "on_each_pair's_order": {"agree": 1, "disagree": 0, "too_close_to_tell": 2}, "mean_difference": 0.04, "mean_absolute_difference_as_percent_of_the_mean_size": 16.0, "mean_absolute_difference_in_changes_between_members_as_percent_of_their_mean_size": 33.3}, "RPBE against r²SCAN+rVV10": {"on_each_member's_sign": {"agree": 3, "disagree": 0}, "on_each_pair's_order": {"agree": 1, "disagree": 0, "too_close_to_tell": 2}, "mean_difference": 0.03, "mean_absolute_difference_as_percent_of_the_mean_size": 12.0, "mean_absolute_difference_in_changes_between_members_as_percent_of_their_mean_size": 33.3}, "TASK against r²SCAN+rVV10": {"on_each_member's_sign": {"agree": 2, "disagree": 0}, "on_each_pair's_order": {"agree": 0, "disagree": 0, "too_close_to_tell": 1}, "mean_difference": -0.02, "mean_absolute_difference_as_percent_of_the_mean_size": 8.9, "mean_absolute_difference_in_changes_between_members_as_percent_of_their_mean_size": null}}}, {"quantity": "the top electrode's effective screening length, in Å", "methods_and_checks": ["Each is a shorted, periodic stack at 0 K, relaxed in r²SCAN+rVV10 in VASP from one domain, with interfaces that the learned potential PET-MAD proposed. The other methods are single points on that structure. The electrodes are strained onto the film, by amounts and in cells that can differ between members. An alloy is one ordered arrangement. A stack with an electrode of pure Fe, Co or Ni has collinear spin, and any other has no spin, even if it's magnetic. A barrier is the distance from the Fermi level to the film's band edge, extrapolated to its outermost cations along the straight line of the electrostatic potential at its middle's atoms, whose slope is the field. In a polar (001) fluorite that line is fitted with a tail from each face, which falls to 31% a plane, so its field is the one that the middle would have without the faces' distortions. The effective screening length is ε₀ times the barrier's change on switching, over the displacement field's. A cubic electrode on a perovskite starts from one registry in both polarities, and otherwise each polarity has its own lowest interfaces. A change in their bonding can outweigh the imperfect screening, and reverse the sign. The barriers' changes on switching also miss our mark. Eight are a mean of 0.7 eV (130%) from measured ones, which is worse than guessing no change. SrRuO₃'s screening length on BaTiO₃ is 2.1 and 3.4 times two measured ones. An electrode twice as thick moved two stacks' changes by 0.05 eV (14 and 10%). Faces of nearly the same energy can have very different barriers, and the search can miss a lower one. Between HfO₂, Hf₀.₅Zr₀.₅O₂ and ZrO₂ on one electrode, beyond the usual shift between those films, 30% of the barriers differed by over 0.25 eV (14% of their mean), and the worst by 2.5 eV, which can reverse the change on switching. So such a difference may come from the face that was found, and not from the film or electrode."], "members": [{"member": "6 cation planes", "r²SCAN+rVV10": -0.026}, {"member": "8 cation planes", "r²SCAN+rVV10": -0.031}, {"member": "10 cation planes", "r²SCAN+rVV10": -0.039}]}, {"quantity": "the field along the polarisation, in MV/cm", "methods_and_checks": ["Each is a shorted, periodic stack at 0 K, relaxed in r²SCAN+rVV10 in VASP from one domain, with interfaces that the learned potential PET-MAD proposed. The other methods are single points on that structure. The electrodes are strained onto the film, by amounts and in cells that can differ between members. An alloy is one ordered arrangement. A stack with an electrode of pure Fe, Co or Ni has collinear spin, and any other has no spin, even if it's magnetic. A barrier is the distance from the Fermi level to the film's band edge, extrapolated to its outermost cations along the straight line of the electrostatic potential at its middle's atoms, whose slope is the field. In a polar (001) fluorite that line is fitted with a tail from each face, which falls to 31% a plane, so its field is the one that the middle would have without the faces' distortions. A cubic electrode on a perovskite starts from one registry in both polarities, and otherwise each polarity has its own lowest interfaces. A change in their bonding can outweigh the imperfect screening, and reverse the sign. The barriers' changes on switching also miss our mark. Eight are a mean of 0.7 eV (130%) from measured ones, which is worse than guessing no change. SrRuO₃'s screening length on BaTiO₃ is 2.1 and 3.4 times two measured ones. An electrode twice as thick moved two stacks' changes by 0.05 eV (14 and 10%). Faces of nearly the same energy can have very different barriers, and the search can miss a lower one. Between HfO₂, Hf₀.₅Zr₀.₅O₂ and ZrO₂ on one electrode, beyond the usual shift between those films, 30% of the barriers differed by over 0.25 eV (14% of their mean), and the worst by 2.5 eV, which can reverse the change on switching. So such a difference may come from the face that was found, and not from the film or electrode."], "members": [{"member": "6 cation planes", "r²SCAN+rVV10": 1.41, "PBEsol": 1.23, "LDA": 1.22, "RPBE": 1.27, "TASK": 1.53}, {"member": "8 cation planes", "r²SCAN+rVV10": 1.16, "PBEsol": 1.07, "LDA": 1.03, "RPBE": 1.08, "TASK": 1.32}, {"member": "10 cation planes", "r²SCAN+rVV10": 1.14, "PBEsol": 0.98, "LDA": 0.9, "RPBE": 0.96}], "agreement": {"margin": 0.3, "all methods": {"on_each_member's_sign": {"agree": 3, "disagree": 0}, "on_each_pair's_order": {"agree": 0, "disagree": 0, "too_close_to_tell": 3}}, "PBEsol against r²SCAN+rVV10": {"on_each_member's_sign": {"agree": 3, "disagree": 0}, "on_each_pair's_order": {"agree": 0, "disagree": 0, "too_close_to_tell": 3}, "mean_difference": -0.143, "mean_absolute_difference_as_percent_of_the_mean_size": 11.6, "mean_absolute_difference_in_changes_between_members_as_percent_of_their_mean_size": null}, "LDA against r²SCAN+rVV10": {"on_each_member's_sign": {"agree": 3, "disagree": 0}, "on_each_pair's_order": {"agree": 0, "disagree": 0, "too_close_to_tell": 3}, "mean_difference": -0.187, "mean_absolute_difference_as_percent_of_the_mean_size": 15.1, "mean_absolute_difference_in_changes_between_members_as_percent_of_their_mean_size": null}, "RPBE against r²SCAN+rVV10": {"on_each_member's_sign": {"agree": 3, "disagree": 0}, "on_each_pair's_order": {"agree": 0, "disagree": 0, "too_close_to_tell": 3}, "mean_difference": -0.133, "mean_absolute_difference_as_percent_of_the_mean_size": 10.8, "mean_absolute_difference_in_changes_between_members_as_percent_of_their_mean_size": null}, "TASK against r²SCAN+rVV10": {"on_each_member's_sign": {"agree": 2, "disagree": 0}, "on_each_pair's_order": {"agree": 0, "disagree": 0, "too_close_to_tell": 1}, "mean_difference": 0.14, "mean_absolute_difference_as_percent_of_the_mean_size": 10.9, "mean_absolute_difference_in_changes_between_members_as_percent_of_their_mean_size": null}}}]}